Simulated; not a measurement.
{"property": "migration barrier of a dopant or an impurity", "host": "GaSb", "host_structure": "zinc-blende", "guest": "Ar", "defect": "interstitial Ar", "charge": 0, "unpaired_electrons": 0, "choice_of_charge": "Only this charge was tried. It needn't be the stable one at a given Fermi level.", "definition": "The highest point of the lowest path that was found on which the guest can travel without end in at least one direction, counted from the defect's lowest form (a form is a relaxed local minimum), at a fixed charge and spin. As for diffusion in equilibrium, the path needn't pass through that form, though a guest that starts there has to get out of it first. The guest may take a host atom's site while that atom stays beside it (within 3.3 Å for the lowest form, unless the path has a lower one, and about 4.7 Å on the way, or 0.3 Å more in the larger cell). It leaves out the energy to form the defect, and any trapping at others.", "method": "Plane-wave PAW DFT in our DFT code, on the host's r²SCAN lattice, with the supercell fixed and all atoms free. Forms were relaxed from many starts and joined by climbing-image elastic bands, in r²SCAN at 420 eV, in 64 sites with 2×2×2 k-points. The search then went on from its low forms and hops in 128 sites with one mean-value k-point. In all it took 69 relaxations and 47 bands in r²SCAN. r²SCAN's barrier is from single points on the deciding structures, at 520 eV with 2×2×2 k-points. HSE06's adds to each of those the change from r²SCAN to HSE06 in the 64-site cell, where both relaxed the forms and the bands. HSE06 had no search of its own. The barrier has no spin polarisation. Single points at 420 eV, with the searches' k-points, then tested the lowest form and the highest saddle against r²SCAN's triplet and, if that lay under 2.5 eV above, against a start with opposite spins. Warnings about magnetism can come from those. There is no zero-point, thermal, spin–orbit or added dispersion term.", "known_errors": "Against measured barriers of interstitials, r²SCAN missed 13 in covalent semiconductors, mostly silicon, by 0.11 eV on average (at worst 0.75 too low); 5 of H, Li and He in TiO₂, SnO₂ and In₂O₃ by 0.42 eV on average (at worst 1.15 too low); and 10 loosely measured ones, most in nitrides, by 0.43 eV on average (at worst 1.15 too low). HSE06 did about as well. None was of a halogen or in HfO₂, ZrO₂ or Al₂O₃, and a measured barrier can include trapping or be along a harder direction. The search can miss a lower form or path. A second one, with other random starts and twice the effort, moved 3 of 97 barriers by over 0.1 eV. VASP, on the same structures, came within 0.02 eV of 18 r²SCAN barriers of closed-shell defects in hosts with a gap, on average, and 0.11 at worst.", "migration_barrier_eV": {"r2SCAN": 1.27, "HSE06": 1.31}, "r2SCAN_barrier_is_for_travel": "in all three dimensions", "directions": {"about": "These are r²SCAN's as relaxed, and those by extent count from form A. Directions and planes are in the conventional cell, and stand for their equivalents, which together may span more dimensions than one path does. All but the lowest had a lighter search, and so are upper bounds.", "r2SCAN_barriers_by_extent_of_travel_eV": {"in all three dimensions": 1.28}}, "path": {"about": "Structures and energies here are r²SCAN's as relaxed, before the final single points, and energies count from form A. A letter stands for all of a form's copies by symmetry, and a hop may be taken either way. Up to five of the lowest forms are listed, with those on the path. Other atoms than those named may lie well off their sites.", "forms": {"A": {"r2SCAN_energy_eV": 0.0, "is": "Ar between the sites. Nearest to the guest are 4 Ga at 2.81 Å and 6 Sb at 3.15 to 3.16 Å."}, "B": {"r2SCAN_energy_eV": 0.49, "is": "Ar between the sites. Nearest to the guest are 4 Sb at 2.87 Å and 6 Ga at 3.11 to 3.12 Å."}, "C": {"r2SCAN_energy_eV": 1.15, "is": "Ar between the sites. Nearest to the guest are 1 Ga at 2.63 Å, 1 Ga at 2.93 Å and 1 Sb at 3.12 Å."}}, "hops": [{"hop": 1, "between": ["A", "C"], "largest_moves": "Sb by 1.4 Å and Ar by 1.2 Å", "r2SCAN_energies_along_it_eV": [0.0, 0.22, 0.89, 1.28, 1.19, 1.15], "is_the_highest": true}, {"hop": 2, "between": ["C", "C"], "largest_moves": "Ar by 2.3 Å", "r2SCAN_energies_along_it_eV": [1.15, 1.21, 1.22, 1.2, 1.16, 1.15]}], "a_sequence_of_hops_that_repeats": [1, 2, 1], "at_the_highest_saddle": "Nearest to the guest are 4 Ga at 2.74 to 3.06 Å and 5 Sb at 3.20 to 3.30 Å."}, "r2SCAN_as_relaxed_by_sites_in_the_supercell_eV": {"64": 1.24, "128": 1.28, "64, for the larger cell's form and saddle": 1.24}, "structures": {"about": "The cells are the host's r²SCAN ones. The atoms are those within 4.5 Å of the guest, in Å from it, as r²SCAN relaxed them. The saddle needn't lie beside the lowest form.", "space_group": "F-43m (216)", "conventional_cell_ang": [[6.132, 0.0, 0.0], [0.0, 6.132, 0.0], [0.0, 0.0, 6.132]], "supercell_ang": [[0.0, 12.265, 12.265], [12.265, 0.0, 12.265], [12.265, 12.265, 0.0]], "lowest_form": ["Ar 0.00 0.00 0.00", "Ga 1.62 -1.62 1.62", "Ga 1.62 1.62 -1.63", "Ga -1.63 1.62 1.62", "Ga -1.63 -1.62 -1.62", "Sb -0.01 0.00 3.15", "Sb 3.15 0.00 0.00", "Sb -0.01 3.15 -0.01", "Sb 0.00 -3.15 0.00", "Sb -0.01 0.00 -3.16", "Sb -3.16 0.00 0.00"], "highest_saddle": ["Ar 0.00 0.00 0.00", "Ga -1.88 -0.60 -1.90", "Ga 1.88 -1.05 1.88", "Ga -1.45 2.09 1.69", "Ga 1.70 2.09 -1.45", "Sb -3.13 0.64 0.10", "Sb 0.13 0.64 -3.14", "Sb 0.67 -3.07 0.67", "Sb 0.15 0.54 3.25", "Sb 3.26 0.53 0.15", "Sb 0.12 3.59 0.11"]}, "warnings_in_any_run_including_those_set_aside": {"cutoff_below_recommended": "The cutoff of 420 eV is below the recommended 510 eV.", "neb_end_point": "The first end point has a residual force of 0.066 eV/Å, so the barrier from this end point is underestimated.", "lost_moment": "An atom or the cell lost its initial magnetic moment."}, "run_times": ["a first look at one charge, with several r²SCAN relaxations side by side, in our DFT code (65 atoms): 949 s on 16 vCPUs (AMD EPYC).", "a stretch of the search, which is many r²SCAN relaxations and elastic bands, in our DFT code, 5 runs (65 to 129 atoms): 2,847 to 6,409 s each on 16 vCPUs (AMD EPYC).", "r²SCAN single point, in our DFT code, 2 runs (65 atoms): 76 to 85 s each on 16 vCPUs (AMD EPYC).", "r²SCAN single point, at the higher cutoff and on the finer mesh, in our DFT code, 4 runs (129 atoms): 200 to 247 s each on 16 vCPUs (AMD EPYC).", "relaxations in r²SCAN and then in HSE06, in our DFT code (65 atoms): 478 s on 16 vCPUs (AMD EPYC).", "elastic bands in r²SCAN and then in HSE06, with their ends' relaxations, in our DFT code, 3 runs (65 atoms): 859 to 1,065 s each on 32 vCPUs (AMD EPYC).", "HSE06 single point, in our DFT code (65 atoms): 516 s on 16 vCPUs (AMD EPYC).", "r²SCAN single points that test a closed shell against spin-polarised states, in our DFT code (129 atoms): 484 s on 16 vCPUs (AMD EPYC).", "r²SCAN and HSE06 single points that test a closed shell against spin-polarised states, in our DFT code, 2 runs (65 atoms): 2,835 to 2,900 s each on 16 vCPUs (AMD EPYC)."]}